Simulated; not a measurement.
{"film": "amorphous TiO₂", "gas": "HCl", "bond": "Ti–O", "reaction": "Ti–O + HCl → Ti–Cl + H–O", "method": "Plane-wave PAW DFT in VASP 6.6.1, at Γ, in fixed periodic cells with one molecule and no spin. The learned potential PET-MAD, with D3(BJ), proposed paths from each bond's roomiest sides, chose the bonds that DFT repeats, and chose the optimiser's steps. r²SCAN+rVV10 converged every minimum and saddle on its own forces at 400 eV, and relaxed down both sides of each saddle. Vibrations, and the energies that an outcome or a doubt quotes, are also at those settings. The other energies are single points at those structures, at 600 eV and with harder PAW datasets for most non-metals, in r²SCAN+rVV10, r²SCAN, rev-vdW-DF2 and PBE0-D3(BJ), of which the last three may prefer other structures. The top and the products were also tried as a triplet and with opposed spins, in r²SCAN+rVV10.", "cells": "The film is modelled by 6 periodic cells, with no surface, which were chosen from 8 for a low energy and a wide gap. First the learned potential PET-MAD-S 1.6 quenched them from the melt at a median of about 50 K/ps, with springs to keep hot anions from pairing. r²SCAN, in an earlier build of our DFT code, then aged each by keeping whichever of over 100 local disturbances lowered it, and r²SCAN+rVV10 relaxed it to zero stress. This record uses 3 of them, with their atoms relaxed again in VASP.", "atoms_in_a_cell": {"O": 72, "Ti": 36}, "check_against_measurements": "These reactions missed our check against the literature, which is thin, and covers only H₂O and H₂ at Si–O, Ge–O, Si–Si and Si–N. With zero-point energies, r²SCAN+rVV10's lowest energies of reaction were 0.5 to 1.6 eV under four measured enthalpies, in silica, a sodium silicate and amorphous silicon, with one sign right. That mean error of 1.1 eV, or 530% of their size, misses both our first mark of 35% and the looser 0.3 eV that replaced it. Looking afterwards, we found each measured value between our lowest and typical ones, so these quickly made cells' most strained bonds are probably weaker than those that such measurements see. Only two of three measured orders were right, as H₂ came out harder to free from silicon than from its nitride. Two barriers met their mark of 25% on average, which says little: H₂'s release from silicon was 36% too high, and SiO₂'s typical barrier for H₂O matched a value that a model only extrapolates from the growth of cracks.", "known_errors": "In 14 such reactions of small molecules, all four functionals put the top too low against CCSD(T), by 0.16 to 0.23 eV on average (12 to 18%). So their agreement doesn't bound the error, and a rate may be 10³ to 10⁴ times too high at 25 °C, though tunnelling would raise the true one. Their energies of reaction were 0.03 to 0.05 eV off (4 to 8%). At 26 bonds in films, none of them a sulphide or selenide, our second DFT code agreed in r²SCAN+rVV10 to about 0.01 eV (1 to 2%). So did a 2×2×2 mesh, but for In₂O₃ and silicon's Si–Si, where it was 0.05 to 0.08 eV higher (3 to 13%). The search can miss the molecule's lowest pose near a bond, which leaves a barrier too low. The rest is by the learned potential. In a cell twice as wide, tops moved by 0.05 eV on average (3%) and products by 0.08 eV (13%), mostly down. The choice of random bonds leaves a typical value unsure by about 0.2 eV (11% of a top, and 27% of an energy of reaction), and a lowest value depends on these cells' few most strained bonds. The search is less sure in a film with a metal. In three of six such cases, twice the effort found a top or products 0.3 to 0.4 eV lower (about half the lowest values' mean size). It moved medians by up to 0.4 eV (45% of their mean size) for H₂O, and by up to 1.9 eV (160%) for HBr in Al₂O₃, so a large molecule's typical values in a dense film mean little.", "definitions": "The molecule H–Y splits across one of the film's bonds M–X, to give M–Y and X–H. Here M is Ti, X is O, and Y is the molecule's Cl. At a metal, Y usually ends among several cations, of which M is only one and needn't be the nearest, so a film's different bonds can give much the same products. Energies over the free gas include the strain of making room in a cell of fixed volume, which a surface would spare, and which can outweigh the bonds' own energies in a dense film or for a large molecule. The molecule reacts alone, inside the film. A second molecule, a surface, a charge or a radical can lower the barrier greatly. Other reactions, as where H goes to an atom that isn't bonded to M, weren't searched, and may be easier or end lower. These products too may lie lower once they have moved further apart. The top is the path's highest saddle, and the barrier counts from the lowest minimum found before it, which is usually the intact molecule near the bond or bound to M. Its way through the film to that minimum isn't included, and may be the slower step. The potential also proposed other forms of the molecule and of the products near the path's two ends, and the ways between those and the path weren't followed. The energy of reaction is that of the products' lowest form found. Where the film relaxed lower once the gas was taken away, energies count from that. Rates are for one bond, by harmonic transition-state theory, with no tunnelling or back reaction. Only the molecule, M, X and X's own H vibrate, none more softly than 60 cm⁻¹. A prefactor goes with the barrier as given, and so holds the zero-point term. The rate at 1 bar is the rate once there times the chance that a molecule is there, in equilibrium with an ideal gas, and free energies have each gas at 1 bar. The film needn't last at these temperatures.", "search": "The cells have 608 such bonds. The potential searched 24 at random, and 24 more whose tops or products were their cell's lowest in a quicker look at the rest. At the random ones it found the molecule splitting at another bond first at 13, the molecule falling apart once it was put there at 8, products that didn't last at 2 and a saddle at 1. Those counts aren't DFT's.", "summary_eV": {"the lowest top over the free gas": {"r²SCAN+rVV10": 0.3, "r²SCAN": 0.69, "rev-vdW-DF2": 0.44, "PBE0-D3(BJ)": 0.3, "note": "Of the 5 bonds studied, the molecule splits at another bond first at 3 and falls apart with no barrier once it's put there at 1. The lowest start with no barrier lies about 0.3 eV over the free gas, in r²SCAN+rVV10. By the potential, the molecule splits at another bond first at 13 of 24 random bonds, so it may have easier ways to react. M and X stay bonded."}, "the barrier at the bond with the lowest top": {"r²SCAN+rVV10": 0.02, "r²SCAN": 0.02, "rev-vdW-DF2": 0.03, "PBE0-D3(BJ)": 0.05, "note": "Of the 5 bonds studied, the molecule splits at another bond first at 3 and falls apart with no barrier once it's put there at 1. By the potential, the molecule splits at another bond first at 13 of 24 random bonds, so it may have easier ways to react. M and X stay bonded."}, "the lowest energy of reaction": {"r²SCAN+rVV10": -0.59, "r²SCAN": -0.19, "rev-vdW-DF2": -0.36, "PBE0-D3(BJ)": -0.6, "note": "M and X stay bonded."}, "a typical top over the free gas": {"note": "Of the 3 typical bonds studied, the molecule splits at another bond first at 3."}, "a typical barrier": {"note": "None is given at a metal, where it would mostly measure dragging a bound molecule from another cation to a crowded bond."}, "a typical energy of reaction": {"r²SCAN+rVV10": 1.13, "r²SCAN": 1.54, "rev-vdW-DF2": 1.25, "PBE0-D3(BJ)": 1.12, "note": "It's over 3 bonds. The potential found a path of this reaction's own at only 9 of 24 random bonds. M and X stay bonded at 2 of them."}}, "methods_agree_on": {"the sign of the lowest energy of reaction": true, "the sign of a typical energy of reaction": true, "the order of their energies of reaction": true}, "bonds": [{"cell": 1, "atoms_M_and_X": [74, 3], "chosen_for": "being typical", "outcome": "By the potential, the molecule splits at another bond first, so only these products are given, as DFT relaxed them from the potential's.", "over_the_free_gas_and_the_bare_film_eV": {"products": {"r²SCAN+rVV10": 1.22, "r²SCAN": 1.62, "rev-vdW-DF2": 1.36, "PBE0-D3(BJ)": 1.19}}, "r²SCAN+rVV10": {"zero-point_energies_to_add_eV": {"products": 0.17}, "bare_film": {"M's_neighbours_Å": "O 1.88, O 1.93, O 1.97, O 2.02, O 2.03, O 2.15", "X's_neighbours_Å": "Ti 1.88, Ti 1.95, Ti 2.03", "angles_at_X_from_M_degrees": [107, 118], "distances_Å": {"M–X": 2.03}, "Bader_charges": {"M": 2.35, "X": -1.19}, "gap_at_Γ_eV": {"r²SCAN+rVV10": 3.0, "PBE0-D3(BJ)": 4.96}}, "products": {"distances_Å": {"M–X": 3.04, "M–Y": 2.5, "Y–H": 3.27, "X–H": 0.99}, "Bader_charges": {"M": 2.32, "X": -1.28, "Y": -0.61, "H": 0.68}, "Y's_neighbours_Å": "Ti 2.50, Ti 2.58, Ti 2.71, Ti 2.95", "other_bonds_changed": {"made": {"O(X)–Ti": 1, "Ti–Cl(Y)": 2}}, "gap_at_Γ_eV": {"r²SCAN+rVV10": 2.8, "PBE0-D3(BJ)": 4.69}}, "atoms_about_M_in_the_products_Å": "Ti(M) 0.00 0.00 0.00; O -1.17 1.34 0.36; O 0.82 -1.72 -0.62; O -0.69 -1.27 1.40; O -1.50 -1.11 -0.98; O 1.58 -0.13 1.40; O 0.04 0.77 -2.09; Cl(Y) 1.48 2.01 -0.17; Ti -0.63 -2.76 0.11; O(X) 2.61 -0.04 -1.54; Ti 3.35 0.35 0.47; Ti 1.67 0.81 -3.01; Ti 2.40 -2.13 -1.62; O 3.33 -1.65 0.09; O 1.50 -1.46 -3.23; H(H) 3.56 0.10 -1.82; O 0.27 3.45 2.02; O 3.49 1.73 1.76; Ti 2.25 2.88 2.29; O 2.26 2.58 -2.84; Ti 0.50 4.69 0.60; O 4.61 0.91 -0.77; O 0.71 4.66 -1.35; O 2.38 4.31 0.88; O 3.46 0.62 -3.84; O 4.18 -2.15 -2.37", "rates": {"25 °C": {"free_energy_of_reaction_eV": 1.85}, "400 °C": {"free_energy_of_reaction_eV": 2.47}, "900 °C": {"free_energy_of_reaction_eV": 3.28}}}}, {"cell": 1, "atoms_M_and_X": [84, 55], "chosen_for": "being typical", "outcome": "By the potential, the molecule splits at another bond first, so only these products are given, as DFT relaxed them from the potential's. M and X stay bonded in the products.", "over_the_free_gas_and_the_bare_film_eV": {"products": {"r²SCAN+rVV10": 1.13, "r²SCAN": 1.55, "rev-vdW-DF2": 1.19, "PBE0-D3(BJ)": 1.14}}, "r²SCAN+rVV10": {"zero-point_energies_to_add_eV": {"products": 0.18}, "bare_film": {"M's_neighbours_Å": "O 1.86, O 1.89, O 1.92, O 2.02, O 2.08, O 2.09", "X's_neighbours_Å": "Ti 1.92, Ti 1.92, Ti 2.10", "angles_at_X_from_M_degrees": [102, 160], "distances_Å": {"M–X": 1.92}, "Bader_charges": {"M": 2.32, "X": -1.2}, "gap_at_Γ_eV": {"r²SCAN+rVV10": 3.0, "PBE0-D3(BJ)": 4.96}}, "products": {"distances_Å": {"M–X": 2.08, "M–Y": 2.72, "Y–H": 3.41, "X–H": 0.98}, "Bader_charges": {"M": 2.3, "X": -1.27, "Y": -0.65, "H": 0.63}, "Y's_neighbours_Å": "Ti 2.58, Ti 2.61, Ti 2.72, Ti 2.74, Ti 2.89", "other_bonds_changed": {"made": {"O–Ti": 3, "Ti–Cl(Y)": 3}, "parted": {"O–Ti": 4}}, "gap_at_Γ_eV": {"r²SCAN+rVV10": 2.74, "PBE0-D3(BJ)": 4.65}}, "atoms_about_M_in_the_products_Å": "Ti(M) 0.00 0.00 0.00; O -0.29 -0.20 -1.79; O -1.58 -0.19 0.94; O -0.27 -2.00 0.04; O 1.54 1.24 -0.56; O(X) 1.59 -0.79 1.08; O -0.86 1.93 -0.44; H(H) 2.28 -0.87 0.38; Cl(Y) 0.61 1.50 2.18; Ti 0.12 1.98 -2.13; Ti 1.06 -2.73 1.35; O 2.80 -1.10 -1.50; Ti 2.96 0.62 -1.85; O -2.19 2.28 1.63; Ti 2.69 2.26 0.85; Ti -0.66 3.43 0.96; O 1.23 3.56 0.69; O 2.22 -3.22 0.06; O 3.51 0.69 1.79; O -1.44 0.74 3.67; Ti 2.60 -0.41 3.05; O 0.97 -0.84 3.90; O 3.97 1.44 -0.44; O 2.47 -2.47 2.65; O 3.08 3.09 2.55; Ti 5.06 0.21 0.50; Ti -0.67 2.64 4.31; O 2.58 1.10 4.31", "rates": {"25 °C": {"free_energy_of_reaction_eV": 1.77}, "400 °C": {"free_energy_of_reaction_eV": 2.4}, "900 °C": {"free_energy_of_reaction_eV": 3.21}}}}, {"cell": 1, "atoms_M_and_X": [102, 9], "chosen_for": "being typical", "outcome": "By the potential, the molecule splits at another bond first, so only these products are given, as DFT relaxed them from the potential's. M and X stay bonded in the products.", "over_the_free_gas_and_the_bare_film_eV": {"products": {"r²SCAN+rVV10": 1.05, "r²SCAN": 1.45, "rev-vdW-DF2": 1.21, "PBE0-D3(BJ)": 1.05}}, "r²SCAN+rVV10": {"zero-point_energies_to_add_eV": {"products": 0.16}, "bare_film": {"M's_neighbours_Å": "O 1.87, O 1.88, O 1.94, O 2.01, O 2.02, O 2.17", "X's_neighbours_Å": "Ti 1.86, Ti 2.02, Ti 2.03", "angles_at_X_from_M_degrees": [101, 138], "distances_Å": {"M–X": 2.02}, "Bader_charges": {"M": 2.34, "X": -1.18}, "gap_at_Γ_eV": {"r²SCAN+rVV10": 3.0, "PBE0-D3(BJ)": 4.96}}, "products": {"distances_Å": {"M–X": 2.06, "M–Y": 2.43, "Y–H": 3.67, "X–H": 1.0}, "Bader_charges": {"M": 2.3, "X": -1.29, "Y": -0.64, "H": 0.64}, "Y's_neighbours_Å": "Ti 2.43, Ti 2.71, Ti 2.80", "other_bonds_changed": {"made": {"O–Ti": 6, "Ti–Cl(Y)": 2}, "parted": {"O–Ti(M)": 1, "O–Ti": 4}}, "gap_at_Γ_eV": {"r²SCAN+rVV10": 2.96, "PBE0-D3(BJ)": 4.91}}, "atoms_about_M_in_the_products_Å": "Ti(M) 0.00 0.00 0.00; O 1.19 1.21 -0.63; O 0.13 -1.45 -1.21; O -1.66 0.60 -0.81; O -0.13 0.72 1.90; O(X) -1.45 -1.19 0.86; Cl(Y) 1.59 -1.39 1.22; H(H) -1.97 -0.50 1.36; Ti -2.91 -0.92 -0.67; Ti 0.86 -3.30 -0.70; Ti 0.15 -0.74 3.42; O -0.77 -3.58 0.15; O -3.46 -0.07 1.42; O -0.56 -2.65 2.79; Ti -1.95 -3.00 1.62; O 1.86 0.12 3.70; O -3.34 -2.61 0.15; O -2.03 -0.91 3.96; O 2.16 -4.01 0.53; Ti -3.68 -0.53 3.22; O 3.40 -2.20 3.34", "rates": {"25 °C": {"free_energy_of_reaction_eV": 1.67}, "400 °C": {"free_energy_of_reaction_eV": 2.28}, "900 °C": {"free_energy_of_reaction_eV": 3.09}}}}, {"cell": 2, "atoms_M_and_X": [74, 56], "chosen_for": "a low top and low products", "outcome": "Once put beside the bond, the molecule falls apart with no barrier. It was let go from a structure that the potential had relaxed with the molecule held together, which is no minimum, and which r²SCAN+rVV10 at 400 eV puts about 0.3 eV over the free gas. M and X stay bonded in the products.", "over_the_free_gas_and_the_bare_film_eV": {"products": {"r²SCAN+rVV10": -0.59, "r²SCAN": -0.19, "rev-vdW-DF2": -0.36, "PBE0-D3(BJ)": -0.6}}, "r²SCAN+rVV10": {"zero-point_energies_to_add_eV": {"products": 0.14}, "bare_film": {"M's_neighbours_Å": "O 1.80, O 1.81, O 1.91, O 1.93, O 2.08", "X's_neighbours_Å": "Ti 1.70, Ti 2.08", "angles_at_X_from_M_degrees": [143], "distances_Å": {"M–X": 2.08}, "Bader_charges": {"M": 2.32, "X": -1.04}, "gap_at_Γ_eV": {"r²SCAN+rVV10": 3.0, "PBE0-D3(BJ)": 4.97}}, "products": {"distances_Å": {"M–X": 2.28, "M–Y": 2.6, "Y–H": 3.11, "X–H": 0.98}, "Bader_charges": {"M": 2.31, "X": -1.24, "Y": -0.65, "H": 0.66}, "Y's_neighbours_Å": "Ti 2.52, Ti 2.60", "other_bonds_changed": {"made": {"Ti–Cl(Y)": 1}}, "gap_at_Γ_eV": {"r²SCAN+rVV10": 2.77, "PBE0-D3(BJ)": 4.63}}, "atoms_about_M_in_the_products_Å": "Ti(M) 0.00 0.00 0.00; O -0.17 0.25 -1.80; O -0.95 -1.58 -0.14; O -1.31 1.10 0.72; O 1.01 -0.25 1.72; O(X) 1.66 -1.49 -0.52; Cl(Y) 2.06 1.43 -0.69; H(H) 2.23 -1.52 0.28; O 1.06 2.36 1.74; Ti 1.27 0.45 -2.87; Ti 1.09 -1.87 2.76; O 0.50 -2.21 -2.79; Ti 2.41 -2.27 -2.04; O 2.78 -2.05 1.92; O 2.92 -0.49 -2.83; O 1.70 2.09 -3.55; O 4.11 -2.58 -1.40; Ti 4.44 -2.66 1.93", "rates": {"25 °C": {"free_energy_of_reaction_eV": -0.01}, "400 °C": {"free_energy_of_reaction_eV": 0.57}, "900 °C": {"free_energy_of_reaction_eV": 1.32}}}}, {"cell": 2, "atoms_M_and_X": [105, 36], "chosen_for": "a low top", "outcome": "The path has one saddle. With the final settings and zero-point energies next to no barrier is left, so it has no rate. M and X stay bonded in the products.", "over_the_free_gas_and_the_bare_film_eV": {"before the top": {"r²SCAN+rVV10": 0.28, "r²SCAN": 0.67, "rev-vdW-DF2": 0.42, "PBE0-D3(BJ)": 0.25}, "top": {"r²SCAN+rVV10": 0.3, "r²SCAN": 0.69, "rev-vdW-DF2": 0.44, "PBE0-D3(BJ)": 0.3}, "products": {"r²SCAN+rVV10": -0.02, "r²SCAN": 0.37, "rev-vdW-DF2": 0.16, "PBE0-D3(BJ)": -0.05}}, "barrier_eV": {"r²SCAN+rVV10": 0.02, "r²SCAN": 0.02, "rev-vdW-DF2": 0.03, "PBE0-D3(BJ)": 0.05}, "r²SCAN+rVV10": {"zero-point_energies_to_add_eV": {"before the top": 0.06, "top": 0.02, "products": 0.16}, "top's_imaginary_wavenumber_with_the_rest_of_the_film_held_per_cm": 177, "bare_film": {"M's_neighbours_Å": "O 1.79, O 1.82, O 1.92, O 1.92, O 2.17", "X's_neighbours_Å": "Ti 1.92, Ti 1.98, Ti 2.07", "angles_at_X_from_M_degrees": [101, 131], "distances_Å": {"M–X": 1.92}, "Bader_charges": {"M": 2.27, "X": -1.22}, "gap_at_Γ_eV": {"r²SCAN+rVV10": 3.0, "PBE0-D3(BJ)": 4.97}}, "before the top": {"distances_Å": {"M–X": 1.97, "M–Y": 3.18, "Y–H": 1.32, "X–H": 1.76}, "Bader_charges": {"M": 2.26, "X": -1.25, "Y": -0.39, "H": 0.38}, "Y's_neighbours_Å": "H 1.32", "gap_at_Γ_eV": {"r²SCAN+rVV10": 2.97, "PBE0-D3(BJ)": 4.93}}, "top": {"distances_Å": {"M–X": 2.01, "M–Y": 3.13, "Y–H": 1.43, "X–H": 1.4}, "Bader_charges": {"M": 2.26, "X": -1.26, "Y": -0.52, "H": 0.46}, "gap_at_Γ_eV": {"r²SCAN+rVV10": 2.85, "PBE0-D3(BJ)": 4.75}}, "products": {"distances_Å": {"M–X": 2.15, "M–Y": 2.61, "Y–H": 2.08, "X–H": 0.99}, "Bader_charges": {"M": 2.25, "X": -1.32, "Y": -0.65, "H": 0.64}, "Y's_neighbours_Å": "Ti 2.61, Ti 2.61", "other_bonds_changed": {"made": {"Ti–Cl(Y)": 1}}, "gap_at_Γ_eV": {"r²SCAN+rVV10": 2.82, "PBE0-D3(BJ)": 4.75}}, "atoms_about_M_at_the_top_Å": "Ti(M) 0.00 0.00 0.00; O -1.03 0.07 1.44; O 0.71 1.65 -0.45; O -0.25 -0.92 -1.59; O(X) 1.83 -0.74 0.37; O -1.71 0.94 -0.91; H(H) 1.88 0.09 1.50; O -0.56 -2.52 0.27; Ti 1.28 -2.59 1.19; Cl(Y) 1.56 1.04 2.51; O 0.58 -1.82 2.54; Ti 3.66 -0.38 -0.57; O 1.56 -3.37 -0.83; O 3.33 -1.57 -1.80; O 4.20 1.39 1.25; O 3.10 -2.99 1.69; O 4.65 -1.09 0.85; O 0.13 1.94 4.71", "rates": {"25 °C": {"free_energy_of_reaction_eV": 0.58}, "400 °C": {"free_energy_of_reaction_eV": 1.17}, "900 °C": {"free_energy_of_reaction_eV": 1.94}}}}], "run_times": ["r²SCAN+rVV10 relaxation of the film alone, in VASP, 3 runs (108 atoms): 407 to 551 s each on 16 vCPUs (AMD EPYC, Intel Xeon).", "a search for the reaction's paths with the learned potential PET-MAD and D3(BJ), 3 runs (110 atoms): 7,843 to 10,122 s each on 8 vCPUs (AMD EPYC).", "r²SCAN+rVV10 search for the saddle and its two sides, in VASP, with the learned potential PET-MAD choosing the steps, 2 runs (110 atoms): 1,706 to 2,060 s each on 16 vCPUs (AMD EPYC, Intel Xeon).", "r²SCAN+rVV10 relaxation of the products, in VASP, with the learned potential PET-MAD choosing the steps, 5 runs (110 atoms): 445 to 658 s each on 16 vCPUs (AMD EPYC, Intel Xeon).", "single points in r²SCAN+rVV10, then rev-vdW-DF2, then r²SCAN, then PBE0-D3(BJ), in VASP, 10 runs (2 to 110 atoms): 176 to 9,296 s each on 16 vCPUs (AMD EPYC, Intel Xeon).", "r²SCAN+rVV10 vibrations of the reacting atoms, by finite differences, in VASP, 12 runs (108 to 110 atoms): 1,178 to 3,358 s each on 16 vCPUs (AMD EPYC, Intel Xeon).", "r²SCAN+rVV10 single points with no spin, opposed spins and as a triplet, in VASP, 6 runs (110 atoms): 1,029 to 1,943 s each on 16 vCPUs (AMD EPYC, Intel Xeon).", "r²SCAN+rVV10 relaxation of the film once the gas is taken out, in VASP, with the learned potential PET-MAD choosing the steps, 5 runs (108 atoms): 537 to 1,304 s each on 16 vCPUs (AMD EPYC, Intel Xeon).", "r²SCAN+rVV10 relaxation and vibrations of the free gas, in VASP (2 atoms): 303 s on 16 vCPUs (Intel Xeon)."]}